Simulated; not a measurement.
{"formula": "CeSn3", "space_group": "Pm-3m", "property": "relaxed structure and ground state", "method": {"name": "RPBE", "program": "dft", "in_general": "The crystal is relaxed with density functional theory in a plane-wave PAW code, using RPBE, a GGA functional, with spin. DFT starts from a learned potential's guess (PET-MAD or PET-OMat) where that lies near the starting structure, and from the starting structure too where the guess goes far. A few collinear magnetic orders are tried wherever a moment survives, and the relaxation keeps the starting symmetry unless such an order lowers it. All this is at 0 K, for perfectly ordered crystals, without zero-point energy, spin–orbit coupling, a Hubbard U or long-range dispersion forces."}, "notes": ["Ce's 4f electrons are in the valence. Functionals often place such levels poorly, and we haven't tested RPBE on them."], "values": {"volume_Å3_per_atom": 27.11, "density_g_per_cm3": 7.6, "formation_energy_eV_per_atom": -0.508, "band_gap_eV": 0.0, "magnetic_order": "antiferromagnetic", "net_spin_moment_μB_per_formula_unit": 0.0, "largest_atomic_spin_moment_μB": 0.78}, "structure": {"cell": {"a": 4.769}, "sites": [["Ce", "1a", 0, 0, 0], ["Sn", "3c", 0, 0.5, 0.5]], "relaxed_in": "RPBE", "starting_structure": "a measured one from the Crystallography Open Database", "before_relaxation": {"space_group": "Pm-3m", "cell": {"a": 4.711}, "sites": [["Ce", "1a", 0, 0, 0], ["Sn", "3c", 0, 0.5, 0.5]]}}, "measured": ["Measured at an unlisted temperature: a = 4.711 Å (Wyckoff, The Structure of Crystals, supplement to the second edition, 1935; COD 5910151). Cells that old were often given in kX units, and so may be 0.2% too short. The relaxed volume is 3.7% larger."], "notes_on_the_results": {"notes": ["Relaxed CeSn₃: space group Pm-3m, 4 atoms in the primitive cell, 27.11 Å³ per atom, 7.60 g/cm³", "Neighbours: Ce has 12 Sn at 3.37 Å [cuboctahedron]. Sn has 4 Ce at 3.37 Å and 8 Sn at 3.37 Å [cuboctahedron].", "Formation energy: −0.508 eV per atom, from fcc Ce (space group Fm-3m) and grey Sn (space group Fd-3m).", "Magnetism: antiferromagnetic, with no net moment. Spins are opposed in all of the Ce–Ce pairs at 4.77 Å and in none at 6.74 Å. The spins form alternating (111) layers, 2.8 Å apart. The moments within atomic spheres, whose radii are about 0.4 of each atom's shortest bond and so grow with it, are Ce ±0.78 μB. A first search missed these moments, which only some starts reach. DFT often gives such a metal moments that the real one lacks, so these may not be real.", "This is the lowest state found from five collinear starts. On the structure relaxed from parallel spins, rougher runs with fewer k-points give the states these energies in meV per Ce, by the share of Ce–Ce pairs that are opposed: this order (all at 4.77 Å), −24; parallel, −21; 2/3 at 4.77 Å, −17.5; 1/3 at 4.77 Å (0.6 μB on Ce), −5.1; no moments, 0. With the full k-points, and relaxed only where that promised a gain, this state lies 13.3 meV per Ce below parallel spins. Relaxing this order promised next to no gain, so its structure is the one to which the parallel start relaxed.", "Band gap (RPBE): none, so it is a metal. The density of states at the Fermi level, averaged over about 0.1 eV, is 1.12 per eV per atom."]}, "run_times": {"this_calculation": ["RPBE single point, 9 runs: from 3 s (4 atoms, 432 k-points, light settings) to 89 s (8 atoms, 250 k-points, spin-polarised, light settings) on 4 vCPUs (Intel Xeon), summing to 5.8 min.", "RPBE single point, 2 runs (spin-polarised): 15 s (8 atoms, 216 k-points, light settings) and 20 s (4 atoms, 2,048 k-points) on 16 vCPUs.", "RPBE relaxation, 2 runs (4 atoms): 20 s (500 k-points, 5 steps) and 25 s (2,048 k-points, 2 steps) on 4 vCPUs (Intel Xeon).", "RPBE relaxation, 2 runs (4 atoms, 2,048 k-points, spin-polarised, 4 steps): 40 s to 2.0 min each on 16 vCPUs (Intel Xeon).", "RPBE single point with band energies (8 atoms, 1,024 k-points, bands at 45 k-points, spin-polarised): 2.6 min on 4 vCPUs (Intel Xeon).", "Together these used 89 vCPU-minutes."]}}